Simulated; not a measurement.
{"formula": "Zr3O3N2", "space_group": "Cmcm", "property": "point defect", "of": {"defect": "F on O's site", "site": ["O", "8f", 0, 0.0436, 0.1156]}, "method": {"name": "HSE06 supercell at one k-point, with the atoms held where r²SCAN left them after a search in PBEsol, and corrected for its size", "program": "VASP 6.6.1, with our DFT code for the band gap and the permittivities, and pydefect 0.10.1 for the correction"}, "notes": ["Only the nearest neighbours are listed, so longer bonds may be left out.", "The remaining notes are on the crystal's structure and ground state.", "The gap in r²SCAN is typically 20 to 30% too narrow, by our tests."], "caution": "Some of these results are doubtful; see the notes after them.", "values": {"host_band_gap_eV": 4.08, "stable_charges": [1, 0], "further_charges_may_be_stable": true, "transition_levels": [{"charges": "+1/0", "above_valence_band_eV": null, "below_conduction_band_eV": null}]}, "structure": {"cell": {"a": 4.048, "b": 10.643, "c": 10.646}, "sites": [["Zr", "4c", 0, 0.1909, 0.25], ["Zr", "8f", 0, 0.1434, 0.5577], ["O", "4c", 0, 0.753, 0.25], ["O", "8f", 0, 0.0436, 0.1156], ["N", "8f", 0, 0.2987, 0.0789]], "relaxed_in": "r²SCAN", "starting_structure": "a calculated one from the Materials Project"}, "ground_state": {"method": "r²SCAN", "program": "our DFT code", "energy_above_hull_meV_per_atom": 7, "magnetic_order": "none"}, "notes_on_the_results": {"notes": ["Charges from +1 to −1 were calculated, in a supercell of 80 atoms whose images lie 10.6 Å apart. There, at one mean-value k-point, away from Γ, VASP relaxed 13 defect structures with PBEsol, and then, with r²SCAN, the best at each charge that the defect held. A relaxation stops, often at its first step in the second functional, once it is predicted to gain under 4 meV more in the first or 8 meV in the second, and that gain is counted. One that runs out of steps may have up to 50 meV left. The size correction (after Kumagai and Oba) uses a static permittivity of 13 to 25 by axis. Of two sites it is on the one that is lowest at a charge of +1, by 0.56 eV in PBEsol. Its other charges were started only there, and on another site its levels may differ.", "VASP then ran HSE06 on two of the defect's structures and on the perfect cell, with the atoms held. Those are the states that were stable in r²SCAN or might become so, and the hybrid hasn't tested any other charge. The valence-band top is the perfect cell's highest level, moved by r²SCAN's step from its k-point to the true top, and the gap of 4.1 eV is HSE06's by our DFT code.", "As the Fermi level rises through the gap, the defect's charge goes from +1 to 0. (+1/0) isn't settled: at a charge of 0, the search for a trapped electron found only one that has at most a quarter of its orbital on any one atom, and whose depth this method can't give. It isn't known whether the defect can turn negative.", "Counting from the valence-band top, the study from r²SCAN's energies, in the same gap, has (+1/−1) unsettled at 3.96 eV.", "At a charge of +1, it has 3 Zr at 2.19 to 2.31 Å and 1 O at 2.59 Å, where O had 3 Zr at 2.08 to 2.13 Å and 1 O at 2.63 Å.", "HSE06 often makes so wide a gap too narrow, by a few tenths of an eV or, in the widest, by over 2 eV, so levels may lie further from one edge or both than is given, and one just inside the true gap may be missed.", "Another form of this crystal is 4 meV per atom lower, so this one may be unstable to a distortion that this supercell can't hold."], "on_the_method": {"known_error": "Twenty donors' levels were 0.13 eV from measured ones on average, but the eight deeper than 0.1 eV were 0.3 off and the worst 1.2."}}, "run_times": {"this_property": ["Our DFT code, r²SCAN single point (16 atoms, 48 k-points): 5 s on 4 vCPUs (AMD EPYC 9R45).", "Our DFT code, HSE06 single point with band energies (16 atoms, 24 k-points, bands at 2 k-points): 43 s on 16 vCPUs (Intel Xeon).", "Our DFT code, r²SCAN single point with band energies (16 atoms, 96 k-points, bands at 4 k-points): 10 s on 4 vCPUs (AMD EPYC 9R45).", "Our DFT code, r²SCAN DFPT Γ-point phonons, permittivity and Born charges with their ground state (16 atoms, 48 k-points, further k-points of its own for the field's response): 45 s on 16 vCPUs (AMD EPYC).", "pydefect, finite-size charge corrections, 20 runs: 2 to 5 s each on 4 vCPUs (Intel Xeon), summing to 60 s.", "Its runs, timed or not, include those on the perfect crystal, and the semilocal search for the defect's structures."]}}